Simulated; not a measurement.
{"formula": "RbW3Cl9", "space_group": "P-3", "property": "dielectric response", "method": {"name": "r²SCAN+U (U = 3 eV on W) finite displacements for the vibrations and the Born charges, by forces and Berry phases, and HSE06 perturbation theory for the electronic permittivity, at 0 K, in its magnetic order and averaged over that order's domains", "program": "dft", "known_error": "In our tests of this method on magnetic insulators in which HSE06 gave a value, most of them with a U, the electronic permittivity was typically 5% from the measured one (12 crystals, whose mean errors reached 10%), and the static one typically 7% (15, many measured at room temperature, whose mean errors reached 21%), but no tested crystal had a moment on a 4d or 5d metal."}, "notes": ["Perturbation theory here doesn't take r²SCAN with spin, so the electronic permittivity is HSE06's, on the same structure.", "The indices and the reflectance, at normal incidence, hold well below the gap and above the vibrations, and the polarisability is by Clausius and Mossotti's relation. A single permittivity is a mean over directions, and the single index and the reflectance follow from the mean electronic permittivity. The principal indices are listed lowest first, and the birefringence is their spread.", "Tensors have x along a and y in the plane of a and b, and a Born tensor is that of the atom at its site's listed position, with a row for each direction of the field. An element's sites are numbered in the structure's order.", "The listed frequencies are harmonic, at Γ and transverse, with each degenerate set given once. Stability away from Γ wasn't calculated.", "The values leave out spin–orbit coupling.", "The remaining notes are on the crystal's structure and ground state.", "The gap in r²SCAN+U may be too narrow, but a U on Mo or W can also open a gap in a crystal that is really a metal.", "The magnetic orders were compared without spin–orbit coupling, which is strong on W, and can change which is lowest.", "r²SCAN+U can choose the wrong magnetic order, or give one to a crystal that really has none."], "caution": "Some of these results are doubtful; see the notes after them.", "values": {"static_permittivity": 6.03, "electronic_permittivity": 3.79, "ionic_permittivity": 2.24, "refractive_index": 1.95, "principal_refractive_indices": [1.946, 1.946, 1.952], "birefringence": 0.006, "reflectance_below_the_gap": 0.103, "electronic_polarisability_Å3_per_formula_unit": 39.2, "static_permittivity_tensor": [[5.81, 0, 0], [0, 5.81, 0], [0, 0, 6.46]], "electronic_permittivity_tensor": [[3.79, 0, 0], [0, 3.79, 0], [0, 0, 3.81]], "born_charges_e": [{"site": "Rb", "mean": 1.52, "tensor": [[1.48, 0.01, 0], [-0.01, 1.48, 0], [0, 0, 1.59]]}, {"site": "W", "mean": 1.81, "tensor": [[1.67, -0.19, -0.11], [-0.18, 1.94, 0.17], [-0.11, 0.17, 1.81]]}, {"site": "Cl1", "mean": -0.61, "tensor": [[-0.58, -0.08, -0.19], [-0.09, -0.5, 0.42], [-0.19, 0.5, -0.75]]}, {"site": "Cl2", "mean": -1.09, "tensor": [[-0.67, 0.5, 0.41], [0.49, -1.48, -0.92], [0.38, -0.82, -1.13]]}, {"site": "Cl3", "mean": -0.61, "tensor": [[-0.85, 0.41, -0.1], [0.43, -0.53, -0.23], [-0.12, -0.21, -0.46]]}], "infrared_active_frequencies_cm-1": [49, 50, 87, 89, 90, 103, 105, 128, 131, 139, 146, 155, 158, 159, 263, 265, 267, 269, 296, 297, 308, 314, 315, 317], "permittivity_that_each_adds": [0.66, 0.89, 0.02, 0.0, 0.0, 0.0, 0.01, 0.04, 0.04, 0.01, 0.0, 0.01, 0.02, 0.0, 0.2, 0.08, 0.01, 0.01, 0.0, 0.02, 0.0, 0.08, 0.0, 0.13], "other_optical_frequencies_cm-1": [18, 34, 49, 57, 77, 81, 86, 90, 107, 107, 125, 131, 148, 152, 156, 160, 263, 264, 269, 270, 291, 298, 308, 319, 326, 332], "highest_polar_longitudinal_frequency_cm-1": 327}, "structure": {"cell": {"a": 9.483, "c": 8.737}, "sites": [["Rb", "2d", "1/3", "2/3", 0.0667], ["W", "6g", 0.0231, 0.2019, 0.6465], ["Cl", "6g", 0.0251, 0.2204, 0.1788], ["Cl", "6g", 0.0446, 0.42, 0.807], ["Cl", "6g", 0.1695, 0.7534, 0.5005]], "relaxed_in": "r²SCAN+U (U = 3 eV on W)", "starting_structure": "a measured one from the Crystallography Open Database"}, "ground_state": {"method": "r²SCAN+U", "program": "dft", "energy_above_hull_meV_per_atom": 142, "magnetic_order": "ferrimagnetic"}, "notes_on_the_results": {"notes": ["Of the 2.24 that the ions add to the mean permittivity, 0.89 comes from the vibration at 50 cm⁻¹ (kinetic energy 84% Rb), 0.66 from that at 49 cm⁻¹ (90% Rb) and 0.20 from that at 263 cm⁻¹ (90% Cl and 10% W). The polar vibrations' mean frequency, weighted by what each adds and taken over inverse squares, is 58 cm⁻¹.", "The lowest optical vibration's kinetic energy is 40% Cl, 35% Rb and 25% W, and the highest one's 92% Cl.", "The lowest frequency is too near zero to tell whether the crystal would distort, since for such a vibration a real one under 20 cm⁻¹ can't be told from an imaginary one.", "The structure's symmetry forbids piezoelectricity.", "For comparison, the crystal was relaxed again and calculated wholly in PBEsol, with a U of 6.2 eV on W. Its volume there is 6.6% larger. Its gap on the k-mesh is then 2.35 eV. That gives a mean electronic permittivity of 3.37 and a static one of 5.38, with the lowest vibration at 7 cm⁻¹. That relaxation, and any run in PBEsol with phonons or Berry phases, count in this record's times, but not in its values.", "The remaining notes are on the crystal's structure and ground state.", "Its volume ends 8% larger than in the measured structure from which it began, which is beyond the usual error.", "The lowest calculated mixture of competing phases rests on the fitted energy of W, with which that metal's compounds are usually off by 0.1 eV for each of its atoms, and seldom by over 0.3. Alloys and other metal-rich compounds of W are left out in r²SCAN+U, and one of them might lower the mixture.", "Its opposed W moments are equal, as in an antiferromagnet, and it counts as ferrimagnetic only because the cell that was calculated lacks the symmetry that relates their sites in the structure that is given.", "In its magnetic order, a distortion shifts atoms by up to 0.10 Å, which is averaged out in the structure that is given.", "A U works against bonds between atoms of Mo or W, and favours moments in their place: in our tests with r²SCAN, it removed the pairs of MoO₂'s measured structure, and took the real La₂Mo₂O₇ from 9 to 67 meV per atom above the hull. Here such atoms have moments and lie near enough to bond, so those moments, the structure and any gap may be false, and the crystal may seem more stable than it is."]}, "run_times": {"this_property": ["r²SCAN+U finite-difference Γ-point phonons with their ground state (26 atoms, 3×3×3 k-mesh, spin-polarised): 30 min on 16 vCPUs (AMD EPYC).", "r²SCAN+U single point with Berry-phase polarisation, 157 runs (26 atoms, 36 k-points, spin-polarised): 21 s to 1.8 min each on 16 vCPUs, summing to 1.9 h.", "HSE06 single point (26 atoms, 8 k-points, spin-polarised): 10 min on 16 vCPUs (Intel Xeon).", "HSE06 DFPT permittivity and Born charges with their ground state (26 atoms, 8 k-points, further k-points of its own for the field's response, spin-polarised): 16 min on 32 vCPUs (AMD EPYC).", "PBEsol+U single point, 2 runs (26 atoms, spin-polarised): 28 s (3×3×3 k-mesh) and 38 s (64 k-points) on 16 vCPUs (AMD EPYC).", "PBEsol+U relaxation (26 atoms, 3×3×3 k-mesh, spin-polarised, 7 steps): 55 s on 16 vCPUs (AMD EPYC).", "PBEsol+U single point with band energies, 2 runs (26 atoms, 64 k-points, spin-polarised): 96 s (bands at 106 k-points) and 3.0 min (bands at 67 k-points) on 16 vCPUs.", "PBEsol+U DFPT Γ-point phonons, permittivity and Born charges with their ground state (26 atoms, 3×3×3 k-mesh, further k-points of its own for the field's response, spin-polarised): 13 min on 16 vCPUs (AMD EPYC).", "Together these used 55 vCPU-hours."]}}